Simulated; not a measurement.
{"formula": "GeSb2Te4", "space_group": "R-3m", "property": "infrared spectrum", "method": {"name": "r²SCAN+rVV10, from the harmonic vibrations at Γ and the Born charges, with the response to a field in r²SCAN", "program": "dft", "known_error": "In our tests of r²SCAN on 200 measured infrared and Raman lines of 41 crystals, half of the frequencies were within 1.6% and nine in ten within 7%, soft ones worst, but no intensity was compared with a measurement."}, "notes": ["By symmetry, the optical modes are 3A1g + 3Eg, seen in Raman spectra alone; and 3A2u + 3Eu, seen in infrared spectra alone.", "The lines are at their harmonic, transverse frequencies. Stability away from Γ wasn't calculated. Only some are described one by one, mostly the strongest. Intensities are areas, averaged over directions and for a mole of the formula as it's written. A relative one has the largest as 100, and is null where symmetry forbids the line. Brackets give the direction of the field that is absorbed. Only the main shares of the kinetic energy are given. A line with no motion named may still stretch bonds.", "The remaining notes are on the crystal's structure and ground state.", "Without spin–orbit coupling, a narrow gap in r²SCAN+rVV10 of a compound of Sb, Te, Hg or Tl can be too wide as well as too narrow.", "With spin–orbit coupling a gap in r²SCAN+rVV10 is usually too narrow, so it needn't be nearer the real one than the gap without."], "caution": "Some of these results are doubtful; see the notes after them.", "values": {"infrared_active_lines": 6, "strongest_line_cm-1": 14, "its_intensity_km_per_mol": 8021, "total_intensity_km_per_mol": 8884, "highest_polar_longitudinal_frequency_cm-1": 171, "lines": [{"frequency_cm-1": 14, "symmetry": "Eu (⊥ c)", "relative_intensity": 100, "raman_active": false, "kinetic_energy": "Te 37%, Sb 32%, Ge 31%", "motion": "stretches Sb–Te"}, {"frequency_cm-1": 133, "symmetry": "A2u (∥ c)", "relative_intensity": 9, "raman_active": false, "kinetic_energy": "Ge 62%, Te 28%"}, {"frequency_cm-1": 173, "symmetry": "A1g", "relative_intensity": null, "raman_active": true, "kinetic_energy": "Sb 61%, Te 39%", "motion": "stretches Sb–Te"}], "all_absorbing_lines_cm-1": [14, 67, 87, 117, 133, 170], "their_relative_intensities": [100, 0, 1, 0, 9, 0]}, "structure": {"cell": {"a": 4.26, "c": 41.376}, "sites": [["Ge", "3a", 0, 0, 0], ["Sb", "6c", 0, 0, 0.4224], ["Te", "6c", 0, 0, 0.1302], ["Te", "6c", 0, 0, 0.2928]], "relaxed_in": "r²SCAN+rVV10", "starting_structure": "a calculated one from the Alexandria database"}, "ground_state": {"method": "r²SCAN+rVV10", "program": "dft", "energy_above_hull_meV_per_atom": 8, "magnetic_order": "none"}, "notes_on_the_results": {"notes": ["The Born charges, as means over directions and each element's atoms, are 7.28 for Ge, 7.68 for Sb and −5.66 for Te.", "The polar mode at 14 cm⁻¹ is so soft that a small error in the forces would move it far.", "The lowest vibration at Γ, at 14 cm⁻¹, is too near zero to tell whether the crystal would distort.", "Spin–orbit coupling closes the gap in r²SCAN+rVV10, so these values, which leave it out, may be far off."]}, "run_times": {"this_property": ["r²SCAN+rVV10 finite-difference Γ-point phonons with their ground state, 2 runs (7 atoms): 2.6 min (784 k-points) and 4.6 min (196 k-points) on 16 vCPUs.", "r²SCAN DFPT permittivity and Born charges with their ground state (7 atoms, 196 k-points, 7,488-point k-mesh for the field's response in a reduced basis): 34 min on 32 vCPUs (Intel Xeon).", "Together these used 20 vCPU-hours."]}}